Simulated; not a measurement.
{"material": "amorphous Si₉₄Y₆ oxynitride with 48% N", "nominal_atomic_percent": {"N": 29.46, "O": 31.91, "Si": 36.31, "Y": 2.32}, "how_its_cells_were_made": "The learned potential PET-MAD-S 1.6 cooled 6 melts of about 98 atoms (starting temperature 3700 to 4400 K) at 82 to 96 K/ps, with its pressure corrected to DFT's, to 45% of their starting temperature, and then to 300 K in a few ps. VASP, in r²SCAN+rVV10 without spin, then relaxed each glass's atoms and volume at 0 K. Springs kept the hot anions from pairing. So fast a quench leaves more disorder than a real glass has, and the composition may really crystallise or unmix.", "cells": 6, "density": {"method": "The volume that VASP's r²SCAN+rVV10 gave after the learned potential's quench.", "known_error": "It was 4% from the measured density (root mean square) in 45 oxide glasses and dense films.", "g_per_cm3": 2.9}, "thermal_conductivity": {"method": "Calculated by the harmonic theory of Allen and Feldman, in r²SCAN+rVV10 without spin, by our plane-wave PAW DFT code. That relaxed each cell's atoms again at its volume, to 0.003 eV/Å, and found its force constants by perturbation theory, at 500 eV and Γ. They were interpolated to 4×4×4 wavevectors, with the long-ranged forces of the Born charges. A mode's diffusivity sums its couplings to the others by the heat flux, and we gave that sum's delta function a Gaussian's standard deviation of 1.6 to 1.7 meV, which is four spacings of the lower half of the modes. The modes have Bose–Einstein statistics, and the structure is frozen at every temperature. Anharmonicity, the long free paths of sound waves, any electrons' heat and a film's interfaces are left out.", "known_error": "It usually reads low, and it failed its check on films. For about 55 bulk oxide glasses at room temperature, it gave a median 0.8 of the measured value, and 0.65 to 1.1 for eight in ten. About a quarter of those were measured as diffusivities, which we multiplied by our own heat capacities. For 19 oxide and nitride films the median was 0.8 too, but that range was 0.5 to 1.6, and it predicted the changes between one laboratory's films no better than assuming none. In–Zn and In–Ga–Zn oxides read 0.45 to 0.75, and no oxide of Hf or Zr could be checked. Other temperatures are nearly unchecked, and the cold values can be much lower still, as Si₃N₄'s was at 100 K.", "numerical_tests": "In tests on three to fourteen oxide cells each, other k-points, a higher cutoff or HSE06 moved the value at 300 K by under 2%. Twice the atoms moved Al₂O₃'s by 2%, and SiO₂'s by −1 ± 8%. VASP's force constants, with our own sum, agreed within 3% in two cells.", "cautions": ["Some of these results are doubtful; see the notes after them."], "at_300_k_w_per_m_k": 1.05, "its_standard_error_over_the_cells": 0.03, "by_cell_at_300_k_w_per_m_k": {"1": 1.12, "2": 1.13, "3": 1.04, "4": 1.02, "5": 0.959, "6": 1.03}, "thermal_diffusivity_at_300_k_mm2_per_s": 0.539, "by_temperature_w_per_m_k": {"100 K": 0.422, "150 K": 0.649, "200 K": 0.82, "250 K": 0.95, "300 K": 1.05, "400 K": 1.18, "500 K": 1.27, "600 K": 1.32}, "notes_on_the_results": {"cautions": ["In cells 1, 4 and 6, halving or doubling the Gaussian changes the value at 100 K by 10 to 12%."]}}, "minimum_thermal_conductivity": {"method": "Cahill and Pohl's formula, for comparison, with the speeds of sound from Voigt's averages of VASP's r²SCAN+rVV10 elastic constants. For those a learned potential proposed how the ions follow a strain.", "known_error": "For about 75 oxides and nitrides, the value at 300 K was a median 1.0 times the measured one, and 0.7 to 1.6 for eight in ten. Such cells' Young's moduli average about a fifth under the measured ones, so the speeds are probably a tenth low.", "longitudinal_and_transverse_speeds_km_per_s": [8.08, 4.6], "at_300_k_w_per_m_k": 1.4, "at_high_temperature_w_per_m_k": 1.8}, "thermodynamics": {"method": "Our harmonic sums over the same r²SCAN+rVV10 modes of our DFT code, at constant volume.", "known_error": "They weren't checked against measurements. They leave out anharmonicity, expansion, the glass transition and the configurational entropy.", "heat_capacity_j_per_g_k": {"100 K": 0.197, "150 K": 0.34, "200 K": 0.467, "250 K": 0.577, "300 K": 0.669, "400 K": 0.81, "500 K": 0.904, "600 K": 0.967}, "vibrational_entropy_at_300_k_j_per_k_and_mole_of_atoms": 12.0, "zero_point_energy_mev_per_atom": 106.0}, "vibrations": {"method": "Our sums over the same harmonic r²SCAN+rVV10 modes and Allen–Feldman diffusivities of our DFT code, with the cells pooled. A participation ratio is 1 where all atoms share a mode's energy equally.", "known_error": "They weren't checked against measurements. In four cells of various glasses, VASP's wavenumbers agreed within about 5 cm⁻¹ (root mean square). So small a cell describes the lowest band poorly, and overstates a localised mode's participation ratio.", "columns": ["per cent of the modes", "their mean diffusivity in mm²/s", "per cent of the conductivity at 300 K", "their mean participation ratio at Γ", "per cent of the infrared intensity at Γ, by the Born charges of every cell"], "by_wavenumber_per_cm": {"0 to 100": [2.5, 1.242, 9.9, 0.18, 0.1], "100 to 200": [10.2, 0.733, 22.8, 0.39, 0.6], "200 to 300": [11.9, 0.64, 21.7, 0.47, 1.3], "300 to 400": [13.3, 0.546, 18.6, 0.48, 3.7], "400 to 500": [11.7, 0.455, 11.9, 0.46, 7.4], "500 to 600": [7.3, 0.362, 4.9, 0.4, 5.1], "600 to 700": [6.9, 0.351, 3.7, 0.35, 4.7], "700 to 800": [8.4, 0.25, 2.5, 0.32, 9.6], "800 to 900": [7.6, 0.202, 1.4, 0.25, 19.7], "900 to 1000": [7.1, 0.195, 1.0, 0.18, 22.5], "1000 to 1100": [7.1, 0.255, 1.0, 0.21, 16.5], "1100 to 1200": [4.7, 0.256, 0.5, 0.15, 6.9], "1200 to 1300": [1.2, 0.139, 0.1, 0.06, 1.6], "1300 to 1400": [0.1, 0.028, 0.0, 0.02, 0.3]}}, "dielectric_response": {"method": "Perturbation theory in r²SCAN+rVV10 by our DFT code, on a shifted 2×2×2 mesh, with the ions' part from the harmonic modes at Γ. One soft mode can dominate that part in a cell, so these are medians over every cell.", "known_error": "These weren't themselves checked against measurements. In 356 oxide cells both constants were a median 2% above those of a method in VASP, whose static constant erred by about 25% against measured oxides. That one was 1.6 to 1.8 times too high for five of nine films with much La or Zr, and only 0.4 to 0.6 of the four highest measured constants, those of Nb₂O₅, SrTa₂O₆, LaLuO₃ and a bismuth borate.", "electronic_dielectric_constant": 3.19, "static_dielectric_constant": 6.67, "mean_born_charges_e": {"N": -2.23, "O": -1.87, "Si": 3.22, "Y": 3.53}}, "run_times": ["r²SCAN+rVV10 relaxation, perturbation theory with a field and Allen–Feldman sums in our DFT code, 6 runs (96 to 101 atoms): 324 to 407 s each on 16 vCPUs (AMD EPYC)."]}